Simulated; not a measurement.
{"formula": "Ca4Sb2O", "space_group": "I4/mmm", "property": "relaxed structure and formation energy", "method": {"name": "r²SCAN+rVV10", "program": "dft", "known_error": "On compounds with a large volume per atom in our tests, it missed measured formation enthalpies by 0.06 eV per atom and volumes by 1.7% on average."}, "notes": ["A learned potential took the relaxation's first steps, and DFT finished it. No distortion of lower symmetry was looked for, except any that an order of spins or orbitals brings, so the crystal may be unstable against one.", "The values with spin–orbit coupling rest on a further run, with no atom moved. All the others leave it out.", "The hull is built from a list of measured and predicted phases of these elements, in the same method. Most of those were relaxed by a learned potential and then loosely by DFT, which in a few left the potential's cell as it was.", "A label such as Ca1 counts that element's sites, in the structure's order.", "The formation energy is relative to fcc Ca, rhombohedral Sb and O₂ molecules.", "Our list of phases has no other structure of this formula, so none was compared.", "The gap in r²SCAN+rVV10 is typically 20 to 30% too narrow, by our tests.", "With spin–orbit coupling a gap in r²SCAN+rVV10 is usually too narrow, so it needn't be nearer the real one than the gap without."], "structure": {"cell": {"a": 4.669, "c": 16.207}, "sites": [["Ca", "4c", 0, 0.5, 0], ["Ca", "4e", 0, 0, 0.1651], ["Sb", "4e", 0, 0, 0.3607], ["O", "2a", 0, 0, 0]], "relaxed_in": "r²SCAN+rVV10", "before_relaxation": {"source": "a measured one from the Crystallography Open Database", "space_group": "I4/mmm", "cell": {"a": 4.677, "c": 16.342}, "sites": [["Ca", "4c", 0, 0.5, 0], ["Ca", "4e", 0, 0, 0.1668], ["Sb", "4e", 0, 0, 0.3613], ["O", "2a", 0, 0, 0]]}}, "values": {"formation_energy_eV_per_atom": -1.881, "energy_above_hull_meV_per_atom": 0, "cohesive_energy_eV_per_atom": 4.35, "band_gap_eV": 1.23, "gap_is_direct": false, "least_direct_gap_eV": 1.51, "density_g_per_cm3": 3.95, "volume_Å3_per_atom": 25.23, "magnetic_order": "none", "formation_energy_with_spin_orbit_eV_per_atom": -1.88, "band_gap_with_spin_orbit_eV": 1.05, "least_direct_gap_with_spin_orbit_eV": 1.34, "dimensions_of_bonding": 3, "is_polar": false, "nearest_neighbours_Å": {"Ca–O": 2.33, "Ca–Sb": 3.17}, "neighbours": {"Ca1": "2 O at 2.33 Å (180° apart) and 4 Sb at 3.25 Å", "Ca2": "1 O at 2.68 Å and 5 Sb (1 at 3.17 and 4 at 3.33 Å)", "Sb": "9 Ca (1 at 3.17, 4 at 3.25 and 4 at 3.33 Å)", "O": "6 Ca (4 at 2.33 and 2 at 2.68 Å) [OCa₆ octahedron, uneven bonds]"}, "shortest_distances_of_other_pairs_Å": {"Ca–Ca": 3.3}, "lowest_mixture_of_other_formulas": [{"formula": "Ca16Sb11", "space_group": "P-42_1m", "share_of_atoms": 0.551, "formation_energy_eV_per_atom": -1.224, "structure_is_from": "Alexandria"}, {"formula": "CaO", "space_group": "Fm-3m", "share_of_atoms": 0.286, "formation_energy_eV_per_atom": -3.28, "structure_is_from": "the Materials Project"}, {"formula": "Ca5Sb3", "space_group": "Pnma", "share_of_atoms": 0.163, "formation_energy_eV_per_atom": -1.196, "structure_is_from": "the Materials Project"}], "energy_above_that_mixture_meV_per_atom": -74}, "measured": ["Measured at an unlisted temperature: a = 4.677 Å and c = 16.342 Å (Zeitschrift für Naturforschung B 35, 1518, 1980; COD 7221475). The relaxed volume is 1.2% smaller. In the measured cell, the relaxed fractional coordinates put every atom within 0.03 Å of its measured place.", "Measured: volume 25.53 Å³/atom (diffraction)."], "notes_on_the_results": {"notes": ["The relaxed crystal is itself among the listed phases, one from the Materials Project, and the Materials Project or the COD lists a sample in its space group.", "No moments survive from a start with parallel spins.", "The band gap is indirect, from Γ to the zone-boundary point k = (0, 0, 1). The least direct gap lies at a point near k = (0, 0, 0.56). Here k is in the reciprocal axes of the conventional cell."]}, "run_times": {"relaxation_and_ground_state": ["r²SCAN+rVV10 single point, 3 runs (7 atoms): from 11 s (36 k-points) to 19 s (75 k-points, spin-polarised) on 4 vCPUs (AMD EPYC), summing to 48 s.", "r²SCAN+rVV10 relaxation (7 atoms, 75 k-points, 5 steps): 42 s on 4 vCPUs (AMD EPYC).", "r²SCAN+rVV10 single point with band energies, 4 runs (7 atoms, 75 k-points): from 7 s (bands at 55 k-points) to 12 s (bands at 6 k-points) on 4 vCPUs (AMD EPYC), summing to 41 s.", "r²SCAN+rVV10+SOC single point with band energies (7 atoms, 36 k-points, bands at 9 k-points): 29 s on 4 vCPUs (AMD EPYC).", "r²SCAN+rVV10+SOC single point with band energies (7 atoms, 36 k-points, with a search for the band edges): 48 s on 16 vCPUs (AMD EPYC).", "Together these used 23 vCPU-minutes."]}}